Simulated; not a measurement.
{"formula": "CeOI2", "space_group": "R3m", "property": "spin–orbit splittings at the band edges", "method": {"name": "r²SCAN with spin–orbit coupling", "program": "dft", "known_error": "In our tests on 11 semiconductors with no atom heavier than tellurium, r²SCAN's split-off energies were typically 5% under the measured ones (in Carrier and Wei, arXiv:cond-mat/0403409), while its gaps are usually too narrow, and its spin splittings have had only one test against measurement (Sakano et al., arXiv:1205.3005)."}, "notes": ["The bands, and so the gap, were made self-consistent with spin–orbit coupling, with no atom moved.", "The remaining notes are on the crystal's structure and ground state.", "With spin–orbit coupling a gap in r²SCAN+rVV10 is usually too narrow, so it needn't be nearer the real one than the gap without."], "caution": "The crystal's structure or ground state is in some doubt; see the notes after the results.", "values": {"r²SCAN_gap_without_the_coupling_eV": 0.32, "r²SCAN_gap_with_the_coupling_eV": 0.0}, "structure": {"cell": {"a": 3.932, "c": 24.424}, "sites": [["Ce", "3a", 0, 0, 0], ["O", "3a", 0, 0, 0.3333], ["I", "3a", 0, 0, 0.57], ["I", "3a", 0, 0, 0.7633]], "relaxed_in": "r²SCAN+rVV10", "starting_structure": "a calculated one from the Alexandria database"}, "ground_state": {"method": "r²SCAN+rVV10", "program": "dft", "energy_above_hull_meV_per_atom": 30, "magnetic_order": "none"}, "notes_on_the_results": {"notes": ["With the coupling any gap is under 0.05 eV in this functional, so there are no band edges to tell of.", "HSE06 with the coupling keeps a gap, of 0.51 eV.", "The remaining notes are on the crystal's structure and ground state.", "The crystal's relaxation began in space group Cm with 4 atoms in the primitive cell, and ended within 0.03 Å of the higher symmetry of space group R3m.", "In r²SCAN+rVV10, a gap as narrow as this crystal's is often half the real one, or less.", "Spin–orbit coupling takes the ground state's density of states at the Fermi level from 0.00 to 0.76 per eV per atom."]}, "run_times": {"this_property": ["r²SCAN single point, 2 runs (4 atoms): 10 s (100 k-points) and 20 s (384 k-points) on 4 vCPUs (Intel Xeon).", "r²SCAN single point with band energies, 2 runs (4 atoms, 200 k-points): 24 s (bands at 48 k-points) and 36 s (bands at 316 k-points) on 4 vCPUs (Intel Xeon).", "r²SCAN+SOC single point with band energies (4 atoms, 147 k-points, with a search for the band edges over many further k-points): 13 s on 16 vCPUs (Intel Xeon).", "Together these used 9.5 vCPU-minutes."]}}